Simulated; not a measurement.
{"material": "amorphous Ge₃₈As₂₉Se₃₃", "nominal_atomic_percent": {"As": 29.0, "Ge": 38.0, "Se": 33.0}, "how_its_cells_were_made": "A learned potential (a NEP) cooled 6 melts of about 100 atoms (starting temperature 1200 K) at 0.7 K/ps, under 0.3 GPa, and another, PET-MAD, annealed them. VASP, in r²SCAN+rVV10 without spin, then relaxed each glass's atoms and volume at 0 K. The melts were cooled under a load, which was chosen to bring six trial glasses near their measured densities. So fast a quench leaves more disorder than a real glass has, and the composition may really crystallise or unmix.", "cell": "Number 2 of 6. One cell's values scatter about the glass's.", "atoms_in_the_cell": {"As": 30, "Ge": 39, "Se": 34}, "structure": {"method": "A learned potential's quench, last relaxed in r²SCAN+rVV10 by our DFT code.", "cubic_cell_side_angstrom": 14.03, "positions_angstrom": {"As": [[13.88, 6.29, 10.66], [5.52, 4.43, 10.09], [1.04, 8.43, 10.43], [7.39, 3.87, 3.73], [0.14, 2.45, 4.19], [12.06, 7.57, 6.45], [2.87, 5.74, 4.02], [11.13, 4.43, 5.27], [3.39, 6.33, 12.73], [3.34, 7.55, 10.57], [2.69, 3.16, 1.41], [0.73, 11.99, 3.95], [2.51, 5.68, 1.55], [0.82, 8.77, 7.94], [12.94, 13.44, 3.22], [4.5, 6.68, 6.88], [7.68, 10.35, 4.06], [11.9, 7.12, 11.88], [12.7, 4.51, 1.39], [9.7, 6.47, 1.62], [0.15, 6.5, 7.11], [5.75, 0.87, 11.1], [4.64, 4.17, 12.39], [6.89, 8.0, 4.35], [0.21, 6.33, 0.8], [4.21, 13.2, 9.95], [2.87, 0.12, 4.76], [0.21, 2.76, 6.58], [5.4, 2.22, 9.01], [12.46, 9.47, 8.0]], "Ge": [[1.87, 0.92, 6.85], [10.63, 5.92, 7.59], [8.37, 12.29, 9.95], [10.28, 2.12, 4.94], [12.82, 1.01, 7.51], [1.41, 11.18, 1.73], [7.42, 7.47, 1.96], [0.32, 2.76, 0.84], [13.83, 0.34, 1.12], [2.97, 2.04, 8.81], [4.46, 11.94, 13.96], [13.81, 11.77, 12.5], [7.11, 11.7, 7.84], [7.7, 10.69, 11.86], [7.56, 13.13, 1.4], [5.12, 9.58, 10.88], [2.79, 8.94, 1.8], [11.63, 11.03, 11.3], [3.72, 5.68, 9.02], [7.15, 9.03, 0.01], [2.41, 3.36, 3.83], [0.12, 13.43, 10.12], [4.41, 12.53, 5.89], [9.34, 5.42, 3.83], [1.01, 5.45, 12.65], [7.58, 4.45, 8.47], [10.23, 12.96, 0.33], [5.15, 10.24, 8.44], [13.34, 10.08, 4.94], [13.17, 4.65, 3.82], [11.69, 11.72, 2.02], [6.6, 5.24, 13.54], [5.39, 11.23, 4.08], [10.46, 5.44, 10.79], [11.45, 8.84, 10.18], [8.5, 2.75, 1.83], [0.65, 6.47, 4.7], [8.87, 4.55, 0.21], [8.78, 6.5, 9.25]], "Se": [[0.19, 8.37, 3.37], [2.37, 0.63, 10.71], [8.65, 10.93, 6.19], [4.03, 2.28, 5.23], [10.72, 12.44, 9.55], [9.97, 10.77, 13.04], [11.14, 10.3, 3.81], [6.17, 8.18, 7.68], [10.09, 3.67, 12.38], [0.53, 3.1, 12.51], [10.49, 1.6, 2.57], [3.2, 11.02, 7.27], [13.33, 10.4, 0.67], [7.99, 2.28, 5.42], [6.11, 13.73, 7.03], [12.88, 1.48, 9.83], [7.12, 7.23, 12.34], [4.68, 9.46, 0.06], [0.29, 13.09, 7.59], [3.97, 9.32, 3.91], [1.89, 13.35, 0.64], [6.68, 12.62, 13.08], [12.43, 13.79, 13.17], [1.88, 4.15, 9.11], [9.04, 7.32, 5.22], [6.09, 4.92, 6.56], [7.01, 1.38, 0.67], [9.12, 8.85, 9.51], [11.68, 4.31, 9.02], [10.81, 0.35, 6.45], [5.28, 13.01, 2.54], [8.02, 0.62, 10.34], [5.74, 5.76, 1.66], [3.55, 11.45, 11.47]]}}, "density": {"method": "The volume that VASP's r²SCAN+rVV10 gave after the learned potential's quench.", "known_error": "It was about 4% under the measured density in 32 chalcogenide glasses and films.", "g_per_cm3": 4.67}, "thermal_conductivity": {"method": "Calculated by the harmonic theory of Allen and Feldman, in r²SCAN+rVV10 without spin, by our plane-wave PAW DFT code. That relaxed the cell's atoms again at its volume, to 0.003 eV/Å, and found its force constants by perturbation theory, at 300 eV and Γ. They were interpolated to 4×4×4 wavevectors, with the long-ranged forces of the Born charges. A mode's diffusivity sums its couplings to the others by the heat flux, and we gave that sum's delta function a Gaussian's standard deviation of 0.46 meV, which is four spacings of the lower half of the modes. The modes have Bose–Einstein statistics, and the structure is frozen at every temperature. Anharmonicity, the long free paths of sound waves, any electrons' heat and a film's interfaces are left out.", "known_error": "It usually reads low, and it failed its check on changes. For about 35 chalcogenide glasses and films at room temperature, it gave a median of about 0.75 of the measured value, and 0.6 to 1.15 for eight in ten. Most bulk selenides read about 0.7, as did Ge₂Sb₂Te₅, the best-measured film, while one laboratory's films and two Te-rich glasses mostly read high. It followed the changes among bulk Ge–Ga–Se glasses, but among like tellurides it did worse than assuming none. Other temperatures are unchecked, and many such glasses soften or crystallise below 600 K.", "at_300_k_w_per_m_k": 0.185, "along_x_y_and_z_at_300_k_w_per_m_k": [0.168, 0.186, 0.199], "by_temperature_w_per_m_k": {"100 K": 0.163, "150 K": 0.175, "200 K": 0.18, "250 K": 0.183, "300 K": 0.185, "400 K": 0.186, "500 K": 0.187, "600 K": 0.187}}, "dielectric_response": {"method": "Perturbation theory in r²SCAN+rVV10 by our DFT code, on one shifted k-point, with the ions' part from the harmonic modes at Γ. One soft mode can dominate that part in a cell.", "known_error": "These weren't checked against measurements, and defect levels in a quenched cell's gap can inflate them. In 99 chalcogenide cells the electronic constant was a median 6% above that of a method in VASP, and the static one 9%. In this cell, the program warned that the k-points may be too few for this response.", "electronic_dielectric_constant": 12.0, "static_dielectric_constant": 17.7, "mean_born_charges_e": {"As": -0.13, "Ge": 1.71, "Se": -1.85}}, "run_times": ["r²SCAN+rVV10 relaxation, perturbation theory with a field and Allen–Feldman sums in our DFT code (103 atoms): 669 s on 16 vCPUs (AMD EPYC)."]}